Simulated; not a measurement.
{"formula": "Mn3FeO8", "space_group": "P6_3mc", "property": "relaxed structure and formation energy", "method": {"name": "r²SCAN+U (U = 1.7 eV on Mn and 2.5 eV on Fe)", "program": "dft", "known_error": "On oxides and halides with a U in our tests, it missed measured formation enthalpies by 0.03 eV per atom and volumes by 1% on average. Its competing phases and elements may have used any of our builds. Put on one zero, their energies agreed within 0.13 meV per atom in nine of ten, but about one magnetic run in fifty ended in another state."}, "notes": ["A learned potential took the relaxation's first steps, and DFT finished it. No distortion of lower symmetry was looked for, except any that an order of spins or orbitals brings, so the crystal may be unstable against one.", "The hull is built from a list of measured and predicted phases of these elements, in the same method. Most of those were relaxed by a learned potential and then loosely by DFT, which in a few left the potential's cell as it was.", "The energies of the metals with a U, and of O₂, F₂ and Cl₂, each have a shift that is fitted to measured formation enthalpies.", "A label such as O1 counts that element's sites, in the structure's order.", "The formation energy is relative to Mn's fitted energy, Fe's fitted energy and O₂'s fitted energy.", "The relaxed crystal is itself among the listed phases, one from the Materials Project.", "In our tests on oxides, the gap in r²SCAN with a U missed measured ones by 0.5 eV on average, and was about as often too wide as too narrow.", "r²SCAN+U can choose the wrong magnetic order, or give one to a crystal that really has none."], "caution": "Some of these results are doubtful; see the notes after them.", "values": {"formation_energy_eV_per_atom": -1.637, "energy_above_hull_meV_per_atom": 95, "band_gap_eV": 0.63, "gap_is_direct": true, "least_direct_gap_eV": 0.63, "density_g_per_cm3": 4.69, "volume_Å3_per_atom": 10.29, "magnetic_order": "ferrimagnetic", "kind_of_order_is_decided_in_this_method": false, "net_moment_μB_per_formula_unit": 4.0, "dimensions_of_bonding": 3, "is_polar": true, "nearest_neighbours_Å": {"Mn–O": 1.89, "Fe–O": 1.92}, "neighbours": {"Mn": "6 O (2 at 1.89, 2 at 1.90 and 2 at 1.91 Å) [MnO₆ octahedron, angles 82 to 98°]", "Fe": "6 O (3 at 1.92 and 3 at 1.99 Å) [FeO₆ octahedron, angles 78 to 96°]", "O1": "3 Mn at 1.89 Å", "O2": "3 Mn at 1.89 Å", "O3": "2 Mn at 1.91 Å and 1 Fe at 1.92 Å", "O4": "2 Mn at 1.90 Å and 1 Fe at 1.99 Å"}, "shortest_distances_of_other_pairs_Å": {"Mn–Mn": 2.82, "Mn–Fe": 2.96}, "lowest_mixture_of_other_formulas": [{"formula": "MnO2", "space_group": "P4_2/mnm", "share_of_atoms": 0.75, "formation_energy_eV_per_atom": -1.836, "structure_is_from": "the Materials Project"}, {"formula": "Fe2O3", "space_group": "R-3c", "share_of_atoms": 0.208, "formation_energy_eV_per_atom": -1.703, "structure_is_from": "the Materials Project"}, {"formula": "O2", "share_of_atoms": 0.042}], "energy_above_that_mixture_meV_per_atom": 95}, "structure": {"cell": {"a": 5.677, "c": 8.851}, "sites": [["Mn", "6c", 0.1678, 0.8322, 0], ["Fe", "2b", "1/3", "2/3", 0.2792], ["O", "2a", 0, 0, 0.1044], ["O", "2b", "1/3", "2/3", 0.8909], ["O", "6c", 0.1659, 0.8341, 0.3898], ["O", "6c", 0.4801, 0.5199, 0.1245]], "relaxed_in": "r²SCAN+U (U = 1.7 eV on Mn and 2.5 eV on Fe)", "before_relaxation": {"source": "a calculated one from the Alexandria database", "space_group": "P6_3mc", "cell": {"a": 5.795, "c": 9.088}, "sites": [["Mn", "6c", 0.1675, 0.8325, 0], ["Fe", "2b", "1/3", "2/3", 0.2825], ["O", "2a", 0, 0, 0.1038], ["O", "2b", "1/3", "2/3", 0.8919], ["O", "6c", 0.1637, 0.8363, 0.39], ["O", "6c", 0.4795, 0.5205, 0.1234]]}}, "notes_on_the_results": {"notes": ["Through its 6 O, Mn shares edges with 4 Mn and 1 Fe, and corners with 2 Fe. Through its 6 O, Fe shares edges with 3 Mn, and corners with 6 Mn.", "Another structure of this formula, one from the Materials Project in space group R-3m, lies 35 meV per atom above the crystal.", "The magnetic order is undecided, since the lowest states are too close to rank with confidence.", "In its magnetic order, a distortion shifts atoms by up to 0.08 Å, which is averaged out in the structure that is given. Before that averaging, half of Fe has 6 O (3 at 1.86 and 3 at 1.93 Å) and half has 6 O (3 at 1.98 and 3 at 2.05 Å); half of Mn has 6 O at 1.88 to 1.92 Å and half has 6 O at 1.87 to 1.94 Å.", "Occupations of the d shells' natural orbitals, out of 1 for each spin, with U = 2.5 eV on Fe and 1.7 eV on Mn: Mn, majority 0.99 × 3, 0.52, 0.49 and minority 0.33, 0.31, 0.14, 0.11, 0.10; half of Fe, majority 0.99 × 3, 0.75 × 2 and minority 0.38 × 2, 0.24, 0.19 × 2; half of Fe, majority 0.99 × 3, 0.98 × 2 and minority 0.27 × 2, 0.11, 0.07 × 2.", "The band gap is direct, at L. Both edges of the gap belong to the majority spin."]}, "run_times": {"relaxation_and_ground_state": ["The learned potential PET-OMat, first guess at the structure, which DFT may not use (24 atoms): 12 s on 4 vCPUs (AMD EPYC).", "r²SCAN+U single point, 15 runs (24 atoms): from 22 s to 1.7 min (both of those: 48 k-points, spin-polarised) on 4 vCPUs (AMD EPYC), summing to 15 min.", "r²SCAN+U single point, 38 runs (spin-polarised): from 13 s (24 atoms, 144 k-points, light settings) to 76 s (48 atoms, 120 k-points) on 16 vCPUs (AMD EPYC), summing to 16 min.", "r²SCAN+U search for the lowest filling of the orbitals, 3 runs (24 atoms, spin-polarised, light settings): from 55 s (18 k-points) to 10 min (12 k-points) on 4 vCPUs (AMD EPYC), summing to 13 min.", "r²SCAN+U relaxation, 11 runs (spin-polarised): from 41 s (24 atoms, 245 k-points, 7 steps) to 4.1 min (24 atoms, 245 k-points, 11 steps) on 16 vCPUs (AMD EPYC), summing to 18 min.", "r²SCAN+U single point (24 atoms, 48 k-points, spin-polarised): 48 s on 4 vCPUs (AMD EPYC).", "r²SCAN+U single point with band energies, 3 runs (24 atoms, 240 k-points, spin-polarised): from 21 s (bands at 18 k-points) to 63 s (bands at 71 k-points) on 16 vCPUs (AMD EPYC), summing to 1.9 min.", "Together these used 12 vCPU-hours."]}}